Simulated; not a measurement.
{"formula": "La2SiO5", "space_group": "C2/c", "property": "doping limits", "method": {"name": "r²SCAN supercells of the charged native defects, at one k-point, corrected for their size, and set against HSE06's band edges", "program": "VASP 6.6.1, with our DFT code for the band edges and the permittivity, and pydefect 0.10.1 for the correction", "known_error": "Where two crystals' limits differed by 0.75 eV or more, the one with the lower value had reached the higher measured carrier density in 26 of 26 p-type pairs, mostly against three oxides, and 36 of 47 n-type ones, and in wide gaps the limits can be too hopeful by 0.7 eV or more."}, "notes": ["The limits are from vacancies of La, Si and O; the vacancy of a whole SiO₄ ion; interstitial La, Si and O; the antisites O on La, O on Si, La on O, Si on O and Si on La. Of the sites of O, only three were calculated. Net charges are in brackets, with any spin. With its electrons paired, each is taken at its usual charges, or, if it has none, at growing charges of both signs, up to one that is too great for it, and beyond 4 only as far as its ions' full charges lead. Unpaired electrons are tried where one of those states has a level for them. A listed state needn't be the defect's stable one anywhere in the gap, and at a high charge may include carriers that the host traps beside it. No molecular ion was calculated as an interstitial. The supercell has 96 atoms, and its images lie 11.1 Å apart. There, at one mean-value k-point, away from Γ, VASP relaxed 131 defect structures with PBEsol, and then, with r²SCAN, each defect's best at each charge that it held. A relaxation stops, often at its first step in the second functional, once it is predicted to gain under 4 meV more in the first or 8 meV in the second, and that gain is counted. One that runs out of steps may have up to 50 meV left. The size correction (after Kumagai and Oba) uses a static permittivity of 13 to 22 by axis.", "A limit is the Fermi level at which the first of these native defects costs nothing, and says nothing of whether a dopant dissolves or is shallow.", "The remaining notes are on the crystal's structure and ground state.", "The gap in r²SCAN is typically 20 to 30% too narrow, by our tests."], "caution": "Some of these results are doubtful; see the notes after them.", "structure": {"cell": {"a": 14.846, "b": 7.052, "c": 11.072, "beta": 121.6}, "sites": [["La", "8f", 0.0369, 0.2495, 0.4628], ["La", "8f", 0.1461, 0.1235, 0.8313], ["Si", "8f", 0.1787, 0.4153, 0.3126], ["O", "8f", 0.0167, 0.0891, 0.8947], ["O", "8f", 0.0964, 0.5143, 0.1589], ["O", "8f", 0.118, 0.2203, 0.3124], ["O", "8f", 0.1913, 0.4448, 0.9386], ["O", "8f", 0.2067, 0.13, 0.6649]], "relaxed_in": "r²SCAN", "starting_structure": "a calculated one from the Alexandria database"}, "values": {"host_band_gap_eV": 6.28, "p_type_limit_above_valence_band_eV": 1.37, "n_type_limit_below_conduction_band_eV": 0.82, "growth_for_these_limits": "the best for each doping", "are_only_lower_bounds": true}, "ground_state": {"method": "r²SCAN", "program": "our DFT code", "energy_above_hull_meV_per_atom": 23, "magnetic_order": "none"}, "notes_on_the_results": {"notes": ["Aligned by the mean electrostatic potential, HSE06's valence-band top lies 0.73 eV below r²SCAN's, and its conduction-band bottom 0.41 eV above r²SCAN's, whose gap is 5.15 eV with the supercell's settings. The chemical potentials are bounded by the crystal's competing phases, calculated in our DFT code with r²SCAN at 0 K, and by O₂ at 1000 K and 1 bar, with free energies from CODATA and the NIST-JANAF tables. Any lower form of its own formula is ignored.", "p-type limit: 1.37 eV, counted from the valence-band top into the gap. With the Fermi level there, the O vacancy (2+) costs nothing. This is in the growth that favours p-type doping most, with chemical potentials, counted from the elements at 0 K, of −7.66 eV for La, −7.84 eV for Si and −1.10 eV for O, in equilibrium with O₂ gas at 1000 K and 1 bar and solid La₄SiO₈ (structure by analogy).", "In that growth, with the Fermi level at the valence-band top, the formation energies, in the order in which the donors would pin it, are −2.73 eV for the O vacancy (2+), −5.19 eV for La on O (5+), −4.13 eV for the SiO₄ vacancy (4+), −3.00 eV for interstitial La (3+), −3.96 eV for interstitial Si (4+), −1.50 eV for La on O (4+, spin 1/2), −1.06 eV for the SiO₄ vacancy (3+, spin 1/2), 0.28 eV for Si on O (4+), 0.87 eV for Si on La (2+, spin 1/2), 1.51 eV for La on O (3+), 1.39 eV for interstitial La (2+, spin 1/2), 1.10 eV for the O vacancy (+, spin 1/2), 3.77 eV for Si on O (3+, spin 1/2), 1.85 eV for Si on La (+), 4.36 eV for O on La (2+, spin 3/2), 7.22 eV for Si on O (2+), 5.81 eV for O on La (+), 11.21 eV for La on O (+) and 11.23 eV for Si on O (+, spin 1/2). For La on O (2+) and Si on O (6+) there is only a rough estimate from PBEsol, by which each would pin the Fermi level later. Around the O vacancy (2+), its 4 nearest La (at first 2.38 to 2.47 Å away) move by 0.1 to 0.7 Å outwards.", "n-type limit: 0.82 eV, counted from the conduction-band bottom into the gap. With the Fermi level there, interstitial O (2−) costs nothing. This is in the growth that favours n-type doping most, with chemical potentials, counted from the elements at 0 K, of −1.87 eV for La, −0.12 eV for Si and −4.96 eV for O, in equilibrium with solid La₄SiO₈ (structure by analogy) and solid LaSi₂ from the Materials Project. The limit depends on how stable solid La₄SiO₈ really is, for which only a predicted structure was used.", "In that growth, with the Fermi level at the conduction-band bottom, the formation energies, in the order in which the acceptors would pin it, are −1.65 eV for interstitial O (2−), −2.37 eV for the La vacancy (3−), −4.42 eV for O on Si (6−), −2.68 eV for the Si vacancy (4−), −3.06 eV for O on La (5−), −0.97 eV for O on Si (5−, spin 1/2), −0.47 eV for Si on O (3−, spin 1/2), −0.07 eV for Si on O (2−), 0.55 eV for Si on O (4−), 0.56 eV for O on La (4−, spin 1/2), 0.91 eV for the Si vacancy (3−, spin 1/2), 2.27 eV for O on Si (4−), 2.82 eV for O on La (3−), 4.75 eV for La on O (4−, spin 1/2), 4.94 eV for La on O (3−), 1.93 eV for Si on O (−, spin 1/2), 6.20 eV for O on Si (3−, spin 1/2), 2.47 eV for interstitial O (−, spin 1/2), 9.73 eV for O on Si (2−), 6.46 eV for La on O (−), 11.10 eV for O on La (−) and 13.56 eV for O on Si (−, spin 1/2). Where a defect costs more at a greater charge, by these energies it never takes that charge with the Fermi level in the gap. For La on O (2−) and a lower form of La on O (4−, spin 1/2) there is only a rough estimate from PBEsol, by which each would pin the Fermi level later. Interstitial O (2−) has 1 Si at 1.78 Å and 2 La at 2.40 to 2.63 Å, and 2 O atoms have moved 0.6 to 0.7 Å away from it.", "HSE06 often falls short in a gap this wide. DD-RSH-CAM, a hybrid whose exact exchange follows the crystal's screening in r²SCAN, puts the band edges 7.9 eV apart, by our DFT code and without spin–orbit coupling. In oxides that is often 0.5 eV or more too wide. With its edges in place of HSE06's, the same defects would give a p-type limit of 2.47 eV and an n-type limit of 1.35 eV. In our tests on four oxides and nitrides, published n-type limits lay within about 0.2 eV of DD-RSH-CAM's, and three p-type ones between the two hybrids'.", "O on La (3+) is left out, since it doesn't hold that charge here, and takes electrons from the valence band or from distant atoms. Interstitial Si (3+), O on Si (2+), O on Si (4+), Si on O (5+), the La vacancy (2−) and O on La (2−) are left out, since each gave no energy, so a limit may in truth lie deeper in the gap. Whether a defect holds a charge was tested only in PBEsol or r²SCAN, so a state that is left out might be held with the Fermi level between r²SCAN's band edge and HSE06's. One of the runs for each of O on La (+), O on La (3+), La on O (+), La on O (3+), La on O (5+), La on O (2+), Si on O (2+), Si on O (4+), Si on O (6+), O on La (−), O on La (3−), O on La (5−), O on La (4−, spin 1/2), O on Si (4−), O on Si (6−), O on Si (3−, spin 1/2), O on Si (5−, spin 1/2), La on O (−), La on O (3−), Si on O (4−) and Si on O (3−, spin 1/2) gave no usable energy, so a cheaper form may have been missed.", "The remaining notes are on the crystal's structure and ground state.", "The crystal lies 23 meV per atom above another structure of this formula, one from the Materials Project in space group P2_1/c."]}, "run_times": {"this_property": ["Our DFT code, r²SCAN single point (32 atoms, 24 k-points): 18 s on 4 vCPUs (AMD EPYC).", "Our DFT code, HSE06 single point with band energies (32 atoms, 12 k-points, bands at 1 k-point): 3.1 min on 16 vCPUs (AMD EPYC).", "Our DFT code, r²SCAN single point with band energies (32 atoms, 45 k-points, bands at 4 k-points): 12 s on 16 vCPUs (AMD EPYC).", "Our DFT code, r²SCAN DFPT Γ-point phonons, permittivity and Born charges with their ground state (32 atoms, 24 k-points, further k-points of its own for the field's response): 1.7 min on 16 vCPUs (AMD EPYC).", "pydefect, finite-size charge corrections, 137 runs: 2 to 4 s each on 4 vCPUs, summing to 5.7 min.", "Our DFT code, r²SCAN DFPT permittivity and Born charges with their ground state (32 atoms, 24 k-points, further k-points of its own for the field's response): 19 s on 16 vCPUs (AMD EPYC).", "Our DFT code, RPA@r²SCAN dielectric matrix at one q-point with its ground state (32 atoms, 3 k-points, 2,059 empty bands, 150 eV screening cutoff): 2.0 min on 16 vCPUs (AMD EPYC).", "Our DFT code, DD-RSH-CAM single point (32 atoms, 12 k-points): 1.8 min on 16 vCPUs (AMD EPYC).", "Our DFT code, DD-RSH-CAM's screened stand-in single point with band energies (32 atoms, 12 k-points, bands at 1 k-point): 4.1 min on 16 vCPUs (AMD EPYC).", "Its runs, timed or not, include those on the perfect crystal, and any on an element, but not those behind its hull of competing phases."]}}